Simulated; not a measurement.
{"formula": "SrLa2Ni4Ga2", "space_group": "C2/m", "property": "electric field gradients and quadrupole couplings", "method": {"name": "r²SCAN", "program": "our DFT code", "known_error": "In our tests on 74 crystals, 83 quadrupole couplings of various elements lay typically 10% from the measured ones, and within 25% four times in five, though small ones can be far off."}, "notes": ["The gradients are for atoms at rest. Vzz is the tensor's principal value of largest size. A coupling is the size of eQVzz/h, for the isotope's tabulated quadrupole moment Q (Stone, IAEA, INDC(NDS)-0833, 2021). A site's number counts its element's sites in the structure's order."], "caution": "Some of these results are doubtful; see the notes after them.", "values": {"sites": {"Sr": {"Vzz_1e21_V_per_m2": -9.53, "asymmetry": 0.27, "isotope": "87Sr", "quadrupole_coupling_size_MHz": 70.3, "highest_NQR_line_MHz": 11.6}, "La": {"Vzz_1e21_V_per_m2": 8.25, "asymmetry": 0.53, "isotope": "139La", "quadrupole_coupling_size_MHz": 41.1, "highest_NQR_line_MHz": 8.55}, "Ni1": {"Vzz_1e21_V_per_m2": 5.7, "asymmetry": 0.77, "isotope": "61Ni", "quadrupole_coupling_size_MHz": 22.3, "highest_NQR_line_MHz": 12.2}, "Ni2": {"Vzz_1e21_V_per_m2": 5.15, "asymmetry": 0.06, "isotope": "61Ni", "quadrupole_coupling_size_MHz": 20.2, "highest_NQR_line_MHz": 10.1}, "Ga": {"Vzz_1e21_V_per_m2": 9.65, "asymmetry": 0.31, "Vzz_axis": "at 84° to its shortest bond (to Ni)", "isotope": "69Ga", "quadrupole_coupling_size_MHz": 39.9, "highest_NQR_line_MHz": 20.3}}}, "structure": {"cell": {"a": 10.611, "b": 4.175, "c": 8.191, "beta": 100.01}, "sites": [["Sr", "2a", 0, 0, 0], ["La", "4i", 0.3821, 0, 0.6195], ["Ni", "4i", 0.0924, 0, 0.6349], ["Ni", "4i", 0.2551, 0, 0.9106], ["Ga", "4i", 0.3176, 0, 0.2123]], "relaxed_in": "r²SCAN", "starting_structure": "a calculated one from the Open Quantum Materials Database"}, "ground_state": {"method": "r²SCAN", "program": "our DFT code", "energy_above_hull_meV_per_atom": 32, "magnetic_order": "none"}, "notes_on_the_results": {"notes": ["By Löwdin's projections, Ga's p orbital along the axis of Vzz holds 0.81 electrons, and the two across it 0.91 each on average. These counts move charge from anions to cations, so they compare only between sites with like neighbours, and to about 0.03 electron. In our tests an imbalance of under 0.2 electron followed the gradient poorly.", "The gradient at Ni1 and Ni2 is less sure than the known error says. In our repeats of gradients over 0.3 × 10²¹ V/m² that passed our other checks, our DFT code's and VASP's sizes differed by over a quarter at 17 of 48 sites of Ni and 12 of 44 of Ir, against 4% of all others.", "At Sr, La, Ni1 and Ni2, a coarser mesh of k-points may change the gradient by up to a quarter, or by 0.04 × 10²¹ V/m² where it is small."]}, "run_times": {"this_property": ["Our DFT code, r²SCAN single point with electric field gradients, 2 runs (9 atoms): 35 s (1,176 k-points) and 55 s (2,430 k-points) on 16 vCPUs (AMD EPYC).", "Our DFT code, r²SCAN single point (9 atoms, 480 k-points): 18 s on 16 vCPUs (AMD EPYC).", "Together these used 29 vCPU-minutes."]}}